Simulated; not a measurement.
{"formula": "Y2CuAuAl6", "space_group": "P4mm", "property": "electric field gradients and quadrupole couplings", "method": {"name": "r²SCAN", "program": "dft", "known_error": "These runs use's own PAW data, which differ from the ground state's."}, "notes": ["The gradients are for atoms at rest. Vzz is the tensor's principal value of largest size. A coupling is the size of eQVzz/h, for the isotope's tabulated quadrupole moment Q (Stone, IAEA, INDC(NDS)-0833, 2021). A site's number counts its element's sites in the structure's order.", "Spin–orbit coupling is left out, which can move the gradients at and beside Au. In our tests it moved some heavy elements' by next to nothing, and Bi's in Bi₂Se₃ by over half."], "structure": {"cell": {"a": 4.148, "c": 10.906}, "sites": [["Y", "1a", 0, 0, 0], ["Y", "1b", 0.5, 0.5, 0.4854], ["Cu", "1a", 0, 0, 0.3635], ["Au", "1b", 0.5, 0.5, 0.8676], ["Al", "1a", 0, 0, 0.578], ["Al", "1b", 0.5, 0.5, 0.092], ["Al", "2c", 0.5, 0, 0.2456], ["Al", "2c", 0.5, 0, 0.732]], "relaxed_in": "r²SCAN", "starting_structure": "a guess, made by putting other elements into another crystal's structure, and relaxing or resizing it with learned potentials"}, "values": {"sites": {"Y1": {"Vzz_1e21_V_per_m2": 4.72, "asymmetry": 0.0}, "Y2": {"Vzz_1e21_V_per_m2": 4.19, "asymmetry": 0.0}, "Cu": {"Vzz_1e21_V_per_m2": 0.03}, "Au": {"Vzz_1e21_V_per_m2": -2.3, "asymmetry": 0.0, "Vzz_axis": "along c (towards a neighbouring Al)", "isotope": "197Au", "quadrupole_coupling_size_MHz": 30.4, "highest_NQR_line_MHz": 15.2}, "Al1": {"Vzz_1e21_V_per_m2": -1.24, "asymmetry": 0.0, "isotope": "27Al", "quadrupole_coupling_size_MHz": 4.41, "highest_NQR_line_MHz": 1.32}, "Al2": {"Vzz_1e21_V_per_m2": -0.71, "asymmetry": 0.0, "isotope": "27Al", "quadrupole_coupling_size_MHz": 2.5, "highest_NQR_line_MHz": 0.75}, "Al3": {"Vzz_1e21_V_per_m2": 1.62, "asymmetry": 0.55, "isotope": "27Al", "quadrupole_coupling_size_MHz": 5.75, "highest_NQR_line_MHz": 1.64}, "Al4": {"Vzz_1e21_V_per_m2": 1.3, "asymmetry": 0.57, "isotope": "27Al", "quadrupole_coupling_size_MHz": 4.62, "highest_NQR_line_MHz": 1.31}}}, "ground_state": {"method": "r²SCAN", "program": "dft", "energy_above_hull_meV_per_atom": 1, "magnetic_order": "none"}, "notes_on_the_results": {"notes": ["By Löwdin's projections in the DFT code, Au's d orbitals hold 9.54 electrons, and dxy + dx²−y² − (dxz + dyz)/2 − dz² is +0.02, with z along the axis of Vzz. These counts move charge from anions to cations, so they compare only between sites with like neighbours, and to about 0.03 electron. A positive imbalance makes Vzz more positive, but uneven p orbitals, which aren't counted, often outweigh it.", "The gradient at Au is less sure than the known error says. Those of linear gold(I) were 11 to 38% too small, and those of square-planar gold(III) up to 1.9 mm/s off, most of all where the measured one is near zero.", "At Y1, Y2, Cu, Al1, Al2, Al3 and Al4, a coarser mesh of k-points may change the gradient by up to a quarter, or by 0.04 × 10²¹ V/m² where it is small.", "At Cu the asymmetry comes out as 0.00, and 63Cu's coupling and highest NQR line as 0.186 and 0.093 MHz. Only Vzz is given as a value, and it shows only that the gradient is near zero, since in a metal so small a one may be mostly the k-mesh's noise."]}, "run_times": {"this_property": ["r²SCAN single point with electric field gradients (10 atoms, 2,000 k-points): 64 s on 4 vCPUs (Intel Xeon).", "r²SCAN single point with electric field gradients on a coarser k-mesh as a check (10 atoms, 968 k-points): 50 s on 4 vCPUs (Intel Xeon).", "r²SCAN single point (10 atoms, 432 k-points): 21 s on 4 vCPUs (AMD EPYC).", "Together these used 9.0 vCPU-minutes."]}}